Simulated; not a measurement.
{"formula": "Mg2Ir2Ge3", "space_group": "C2/m", "property": "orbital make-up of the electronic states", "method": {"name": "r²SCAN, with Löwdin's projections of the states", "program": "our DFT code", "known_error": "In our tests on 61 crystals, our DFT code and VASP agreed within 0.05 eV on a centre and 1 point on a share nine times in ten, but another choice of orbitals often changes a share by 10 to 60% of itself, and typically moves a centre by 0.1 eV, or by 0.3 for an early metal's d and 0.7 for a metal's p."}, "notes": ["Our DFT code projects the states on free atoms' orbitals, made orthogonal by Löwdin's method, and our own script averages over energy, so counts and shares are approximate.", "A shell's centre is the mean energy of the middle 80% of its filled states, over all its element's atoms, and its marks are the means around their 10% and 90% points. Its count includes its share of the bonds, so a formally empty shell has one too.", "Energies are from the Fermi level, and states are counted down to −12 eV, or −17 for Ge 4s and Ge 4p. A shell may have gaps between its marks, so its centre is a mean and needn't be a level. Weight in a distant band can pull a mark far out, and the centre too.", "Densities of states are of both spins, and are converged to about 5%, except beside narrow peaks and in dips. Those at the Fermi level are averaged over about 0.1 eV, so beside a steep edge they take in its tail.", "The rest of the states lies in shells that aren't named, such as most elements' outer s, or in no orbital, as between the atoms. Most metals' empty p shells aren't projected on, so their neighbours' counts and shares take in part of that weight.", "These states are calculated without spin–orbit coupling, which would split Ir 5d."], "values": {"filled_shells": {"Ir 5d": {"electrons_per_atom": 8.3, "centre_eV": -3.36, "lower_mark_eV": -5.8, "upper_mark_eV": -1.5}, "Ge 4s": {"electrons_per_atom": 1.5, "centre_eV": -9.41, "lower_mark_eV": -11.9, "upper_mark_eV": -3.6}, "Ge 4p": {"electrons_per_atom": 3.0, "centre_eV": -4.35, "lower_mark_eV": -8.3, "upper_mark_eV": -1.1}}, "states_at_the_fermi_level_per_eV_per_atom": 0.26, "mean_states_per_eV_per_atom_in_ranges_from_the_fermi_level": {"−1.5 to 0 eV": 0.33, "−0.3 to 0 eV": 0.28, "0 to 0.3 eV": 0.25, "0 to 1.5 eV": 0.3}, "shares_at_the_fermi_level_percent": {"Ge 4p": 38, "Ir 5d": 29, "Ge 4s": 7, "the rest": 26}, "states_at_the_fermi_level_per_eV_per_atom_of_its_element": {"Ir 5d": 0.26, "Ge 4s": 0.04, "Ge 4p": 0.23}}, "structure": {"cell": {"a": 9.467, "b": 3.945, "c": 6.848, "beta": 113.05}, "sites": [["Mg", "4i", 0.3344, 0, 0.1878], ["Ir", "4i", 0.3708, 0, 0.7835], ["Ge", "2a", 0, 0, 0], ["Ge", "4i", 0.1254, 0, 0.4616]], "relaxed_in": "r²SCAN", "starting_structure": "a calculated one from the Alexandria database"}, "ground_state": {"method": "r²SCAN", "program": "our DFT code", "energy_above_hull_meV_per_atom": 59, "magnetic_order": "none"}, "notes_on_the_results": {"notes": ["Within 1.5 eV of the Fermi level the density of states, per eV and atom and averaged over about 0.1 eV, is highest (0.45) at −1.20 eV. Within 1.5 eV of the Fermi level it is lowest (0.22) at +0.35 eV."]}, "run_times": {"this_property": ["Our DFT code, r²SCAN single point with density of states (7 atoms, 600 k-points, 3,564-point k-mesh for the density of states): 34 s on 16 vCPUs (AMD EPYC)."]}}